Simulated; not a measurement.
{"formula": "Cs2AgCuBr4Cl2", "space_group": "I4/mmm", "property": "relaxed structure and formation energy", "method": {"name": "r²SCAN+U+rVV10 (U = 3 eV on Cu)", "program": "dft", "known_error": "On oxides, oxysalts and halides of mono- and divalent Cu in our tests, each left out of the fit of its elements' energies, it missed measured formation enthalpies by 0.02 eV per atom on average. Its competing phases and elements may have used any of our builds. Put on one zero, their energies agreed within 0.13 meV per atom in nine of ten, but about one magnetic run in fifty ended in another state."}, "notes": ["A learned potential took the relaxation's first steps, and DFT finished it. No distortion of lower symmetry was looked for, except any that an order of spins or orbitals brings, so the crystal may be unstable against one.", "The hull is built from a list of measured and predicted phases of these elements, in the same method. Most of those were relaxed by a learned potential and then loosely by DFT, which in a few left the potential's cell as it was.", "The energies of the metals with a U, and of O₂, F₂ and Cl₂, each have a shift that is fitted to measured formation enthalpies.", "Our list of phases has no other structure of this formula, so none was compared."], "caution": "Some of these results are doubtful; see the notes after them.", "structure": {"cell": {"a": 7.357, "c": 10.781}, "sites": [["Cs", "4d", 0, 0.5, 0.25], ["Ag", "2a", 0, 0, 0], ["Cu", "2b", 0, 0, 0.5], ["Br", "8h", 0.2706, 0.2706, 0], ["Cl", "4e", 0, 0, 0.2241]], "relaxed_in": "r²SCAN+U+rVV10 (U = 3 eV on Cu)", "before_relaxation": {"source": "a calculated one from the Open Quantum Materials Database", "space_group": "I4/mmm", "cell": {"a": 7.528, "c": 11.224}, "sites": [["Cs", "4d", 0, 0.5, 0.25], ["Ag", "2a", 0, 0, 0], ["Cu", "2b", 0, 0, 0.5], ["Br", "8h", 0.2751, 0.2751, 0], ["Cl", "4e", 0, 0, 0.2149]]}}, "values": {"formation_energy_eV_per_atom": -1.194, "energy_above_hull_meV_per_atom": 21, "band_gap_eV": 0.0, "states_at_fermi_level_per_eV_per_atom": 0.09, "unenhanced_sommerfeld_coefficient_mJ_per_K2_per_mol_of_atoms": 0.21, "density_g_per_cm3": 4.71, "volume_Å3_per_atom": 29.18, "magnetic_order": "none", "dimensions_of_bonding": 3, "is_polar": false, "nearest_neighbours_Å": {"Cu–Br": 2.39, "Ag–Cl": 2.42, "Cs–Cl": 3.69}, "neighbours": {"Cs": "4 Cl at 3.69 Å and 8 Br at 3.75 Å [CsCl₄Br₈ cuboctahedron]", "Ag": "2 Cl at 2.42 Å (180° apart) and 4 Br at 2.82 Å [AgCl₂Br₄ octahedron]", "Cu": "4 Br at 2.39 Å and 2 Cl at 2.97 Å [CuBr₄ square]", "Br": "1 Cu at 2.39 Å, 1 Ag at 2.82 Å (Cu–Br–Ag 180°) and 4 Cs at 3.75 Å", "Cl": "1 Ag at 2.42 Å, 1 Cu at 2.97 Å (Ag–Cl–Cu 180°) and 4 Cs at 3.69 Å"}, "lowest_mixture_of_other_formulas": [{"formula": "CsAgBr3", "space_group": "Pm-3m", "share_of_atoms": 0.5, "formation_energy_eV_per_atom": -1.103, "structure_is_from": "the Materials Project"}, {"formula": "CsCuCl3", "space_group": "P6_122", "share_of_atoms": 0.333, "formation_energy_eV_per_atom": -1.427, "structure_is_from": "the Materials Project"}, {"formula": "CsCuBr3", "space_group": "C222_1", "share_of_atoms": 0.167, "formation_energy_eV_per_atom": -1.125, "structure_is_from": "the Materials Project"}], "energy_above_that_mixture_meV_per_atom": 21}, "notes_on_the_results": {"notes": ["The states at the Fermi level are averaged over about 0.1 eV. Its bands overlap so little that this average may be what gives it most of them, so they and the Sommerfeld coefficient are only rough.", "Through its 4 Br and 2 Cl, Ag shares corners with 6 Cu. Through its 4 Br and 2 Cl, Cu shares corners with 6 Ag. That count leaves out Cs.", "The formation energy is relative to bcc Cs, fcc Ag, Cu's fitted energy, solid Br₂ and Cl₂'s fitted energy.", "No lower state came from starting with parallel or opposed spins.", "Occupations of the d shells' natural orbitals, out of 1 for each spin, with U = 3 eV on Cu: Cu, 1.00 × 3, 0.99, 0.82 in both spins.", "Any gap is under 0.05 eV, as the valence and conduction bands touch or nearly do.", "The crystal comes out as a metal with its U, which suits insulators: a U favours moments, and an order of charges or orbitals that would open a gap can be missed."]}, "run_times": {"relaxation_and_ground_state": ["The learned potential PET-MAD, first guess at the structure, which DFT may not use (10 atoms): 11 s on 4 vCPUs (Intel Xeon).", "r²SCAN+U+rVV10 single point, 12 runs: from 12 s (10 atoms, 75 k-points, light settings) to 32 s (20 atoms, 32 k-points, spin-polarised, light settings) on 4 vCPUs (Intel Xeon), summing to 3.8 min.", "r²SCAN+U+rVV10 single point, 3 runs (20 atoms, 32 k-points, spin-polarised, light settings): 7 to 15 s each on 16 vCPUs, summing to 35 s.", "r²SCAN+U+rVV10 relaxation (10 atoms, 75 k-points, 6 steps): 11 s on 16 vCPUs (Intel Xeon).", "r²SCAN+U+rVV10 single point with band energies, 3 runs (10 atoms, 7×7×7 k-mesh): from 5 s (bands at 18 k-points) to 22 s (bands at 251 k-points) on 16 vCPUs, summing to 39 s.", "Together these used 39 vCPU-minutes."]}}